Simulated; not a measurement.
{"formula": "MoTe2", "space_group": "P6_3/mmc", "property": "a dopant's or impurity's charge states, levels and formation energy", "of": {"defect": "Cl on Te's site"}, "series": ["Guests on Te's site in MoTe2 (P6_3/mmc)", "Cl on Te's site in different crystals"], "results": {"r²SCAN+rVV10": {"method": {"name": "r²SCAN+rVV10 supercell at one k-point, searched from several starting structures in PBEsol, corrected for its size, and set against HSE06's band edges, with the energies of the states that are stable or nearly so from a larger supercell of 114 atoms at four k-points", "program": "VASP 6.6.1 for the supercells and the alignment of the band edges, and our DFT code for the host's permittivities, gap in HSE06 and competing phases, with our own scripts for the search, the relaxations and the size correction", "known_error": "As it's run here, 16 levels of single donors were 0.12 eV from measured ones on average, or 39% of their mean depth. It gave no value for 4 more, which may be the harder ones. The tests of the method as it's run here weren't blind: the calculation, and our rules for which values count, were refined after results on those cases had been seen, though nothing was fitted to them. With earlier builds and no larger supercell, a blind test missed our pass mark on 20 donors, whose depths were 0.15 eV from measured ones on average (75% of the mean depth). Formation energies were checked only for 8 interstitial 3d metals in Si, and were 0.43 eV (16%) from measured ones on average, and mostly too low.", "formation_energies": "They are VASP's, all lowered by 0.03 eV, which is our DFT code's difference from it on single points at a charge of +1, each with its own elements. That is because VASP's PAW files here are lighter."}, "values": {"host_band_gap_in_HSE06_eV": 1.19, "stable_charges": [1, 0], "further_charges_may_be_stable": true, "transition_levels": [{"charges": "+1/0", "above_valence_band_eV": 1.13, "below_conduction_band_eV": 0.06}], "formation_energy_with_fermi_level_at_valence_band_top_eV": {"+1": 0.36, "0": 1.49}, "formation_energy_with_fermi_level_in_mid_gap_eV": 0.96, "growth_for_these_energies": {"favours_the_defect": "most", "chemical_potentials_from_elements_at_0_K_eV": {"Cl": -1.7, "Te": -0.35}, "in_equilibrium_with": ["solid MoCl₂ from the Materials Project"]}, "unpaired_electrons": {"+1": 0, "0": 1}}, "bader_charges": {"method": "Bader's partition of r²SCAN+rVV10's density in our DFT code, on VASP's structures and spins, in units of e. They are usually much smaller than formal charges.", "by_the_cell's_charge": {"+1": {"guest": -0.61, "atom_that_it_replaces": -0.34, "nearest_neighbours": [{"element": "Mo", "count": 3, "mean_charge": 0.78, "in_the_perfect_crystal": 0.68}]}, "0": {"guest": -0.62, "atom_that_it_replaces": -0.34, "nearest_neighbours": [{"element": "Mo", "count": 3, "mean_charge": 0.76, "in_the_perfect_crystal": 0.68}]}}}, "second_code": {"method": "Our DFT code repeated the stable states in r²SCAN+rVV10 as single points on VASP's structures and spins, with its own PAW files and its own energies of the elements. It then searched each for a lower electronic state, with the spin free and the atoms held. The structures, the band edges, any change in a larger supercell and any hydrogen-like estimate are taken from the first calculation, so those aren't checked.", "levels_above_valence_band": {"(+1/0)": {"VASP_eV": 1.13, "dft_eV": 1.12, "difference_as_percent_of_the_gap": -0.8}}, "formation_energy_from_the_elements_in_mid_gap": {"VASP_eV": -0.35, "dft_eV": -0.38, "difference_as_percent": -9.5}, "search_by_charge": {"+1": "It found no state more than 0.05 eV lower.", "0": "It found no state more than 0.05 eV lower."}}}, "HSE06": {"method": {"name": "HSE06 supercell at one k-point, with the atoms relaxed from where r²SCAN+rVV10 left them after a search in PBEsol, and corrected for its size, with r²SCAN+rVV10's changes of energy in a larger supercell of 114 atoms at four k-points", "program": "Our DFT code, after the semilocal runs in VASP 6.6.1, with our own scripts for the search, the relaxations and the size correction", "known_error": "As it's run here, 19 levels of single donors were 0.10 eV from measured ones on average, or 32% of their mean depth. It gave no value for 1 more, which may be the harder ones. The tests of the method as it's run here weren't blind: the calculation, and our rules for which values count, were refined after results on those cases had been seen, though nothing was fitted to them. With an earlier build of VASP, no larger supercell and the atoms held, a blind test missed our pass mark on 20 donors, whose depths were 0.13 eV from measured ones on average (59% of the mean depth)."}, "values": {"host_band_gap_eV": 1.21, "stable_charges": [1, 0], "further_charges_may_be_stable": true, "transition_levels": [{"charges": "+1/0", "above_valence_band_eV": 0.83, "below_conduction_band_eV": 0.37, "doubt": "One of its states may have a widely spread carrier, so it is less sure"}]}}, "DD-RSH-CAM": {"method": {"name": "DD-RSH-CAM supercell at one k-point, with the atoms relaxed from where r²SCAN+rVV10 left them after a search in PBEsol, and corrected for its size, with r²SCAN+rVV10's changes of energy in a larger supercell of 114 atoms at four k-points", "program": "Our DFT code, after the semilocal runs in VASP 6.6.1, with our own scripts for the search, the relaxations and the size correction", "known_error": "As it's run here, 20 levels of single donors were 0.15 eV from measured ones on average, or 50% of their mean depth, and mostly too deep. The tests of the method as it's run here weren't blind: the calculation, and our rules for which values count, were refined after results on those cases had been seen, though nothing was fitted to them. With an earlier build of VASP, no larger supercell and the atoms held, a blind test missed our pass mark on 17 donors, whose depths were 0.19 eV from measured ones on average (79% of the mean depth)."}, "values": {"host_band_gap_eV": 1.14, "stable_charges": [1, 0], "further_charges_may_be_stable": true, "transition_levels": [{"charges": "+1/0", "above_valence_band_eV": 0.75, "below_conduction_band_eV": 0.39, "doubt": "One of its states may have a widely spread carrier, so it is less sure"}]}}}, "formation_energy_from_the_elements_in_mid_gap": {"about": "The guest comes from its element at 0 K, and any atom that it replaces returns to its own, so no compound limits their chemical potentials. The Fermi level is in the middle of HSE06's gap, and each method has its own lowest charge there. The elements have r²SCAN's structures and magnetic orders in each method, but for weak moments and moves worth under 0.05 eV, and any change that r²SCAN found in a larger supercell is added in each. Unless it's noted otherwise, the r²SCAN and rev-vdW-DF2 values are VASP's, shifted by our DFT code's difference from it on single points in r²SCAN. The HSE06 value comes from the same code and supercells as its levels, with no dispersion forces. The rev-vdW-DF2 value comes from single points in VASP on r²SCAN's structures and spins, at each charge within 0.5 eV of the lowest in r²SCAN. HSE06's and rev-vdW-DF2's formation energies haven't been checked against measurements.", "r²SCAN+rVV10": {"program": "VASP, shifted towards our DFT code", "charge": 1, "energy_eV": -0.38}, "HSE06": {"program": "our DFT code", "charge": 1, "energy_eV": 0.13, "by_charge_with_fermi_level_at_valence_band_top_eV": {"+1": -0.48, "0": 0.36}}, "rev-vdW-DF2": {"program": "VASP, shifted towards our DFT code", "charge": 1, "energy_eV": -0.29}, "agreement": {"on_the_sign": "they disagree", "spread_eV": 0.51, "spread_as_percent_of_the_mean_size": 191}}, "explaining_quantities": {"about": "These are for the first supercell, and the charges that came out stable, except those whose energy is only an estimate. Each functional relaxes from the last one's structure, and stops once it's predicted to gain under 8 meV more (16 in r²SCAN, after its first step), so distances may be a few hundredths of an Å off its own minimum, or still the last one's. One k-point can split bonds that should be equal, by as much as 6% for a soft centre in a narrow gap, and so a splitting of that size doesn't show a real distortion. A guest's move off its site may be false too. Orbitals are Kohn–Sham ones at the supercell's one k-point, which misses the band edges, and count from that functional's own valence-band top with no correction for the cell's charge, so they aren't transition levels. The nearest atoms needn't all be bonded.", "host_band_edges_on_r²SCAN+rVV10's_structure_with_the_mean_potentials_aligned": {"r²SCAN+rVV10": {"valence_band_top_eV": 0.0, "conduction_band_bottom_eV": 0.86}, "HSE06": {"valence_band_top_eV": -0.25, "conduction_band_bottom_eV": 0.94}}, "host_static_permittivity_in_r²SCAN_principal_values": [8.9, 20.4, 20.4], "r²SCAN+rVV10": {"moments_and_shares": "within VASP's atomic spheres", "nearest_atoms_of_the_replaced_atom_Å": {"Mo": [2.71, 2.72, 2.72]}, "by_charge": {"+1": {"no_atom_moved_in_this_functional": true, "nearest_atoms_Å": {"Mo": [2.46, 2.46, 2.47]}, "guest_off_its_site_Å": 0.35, "largest_move_of_a_host_atom_Å": 0.08, "the_cell's_moment_μB": 0, "highest_filled_orbital": {"eV": -0.19, "percent_on_the_guest": 0}, "lowest_empty_orbital": {"eV": 0.87, "percent_on_the_guest": 1}}, "0": {"nearest_atoms_Å": {"Mo": [2.45, 2.46, 2.46]}, "guest_off_its_site_Å": 0.27, "the_cell's_moment_μB": 1, "moment_on_the_guest_μB": 0.01, "highest_filled_orbital": {"eV": 0.54, "percent_on_the_guest": 1}, "lowest_empty_orbital": {"eV": 1.05, "percent_on_the_guest": 1}}}}, "HSE06": {"moments_and_shares": "Hirshfeld's and Voronoi's, in our DFT code", "nearest_atoms_of_the_replaced_atom_Å": {"Mo": [2.7, 2.71, 2.71]}, "by_charge": {"+1": {"no_atom_moved_in_this_functional": true, "nearest_atoms_Å": {"Mo": [2.45, 2.45, 2.45]}, "guest_off_its_site_Å": 0.35, "largest_move_of_a_host_atom_Å": 0.08, "the_cell's_moment_μB": 0, "highest_filled_orbital": {"eV": -0.2, "percent_on_the_guest": 0}, "lowest_empty_orbital": {"eV": 1.18, "percent_on_the_guest": 1}}, "0": {"nearest_atoms_Å": {"Mo": [2.43, 2.45, 2.45]}, "guest_off_its_site_Å": 0.26, "largest_move_of_a_host_atom_Å": 0.26, "the_cell's_moment_μB": 1, "moment_on_the_guest_μB": 0.02, "highest_filled_orbital": {"percent_on_the_guest": 2}, "lowest_empty_orbital": {"eV": 1.38, "percent_on_the_guest": 1}}, "-1": {"is_settled": false, "nearest_atoms_Å": {"Mo": [2.42, 2.46, 2.46]}, "guest_off_its_site_Å": 0.18, "largest_move_of_a_host_atom_Å": 0.39, "the_cell's_moment_μB": 0, "highest_filled_orbital": {"eV": 0.82, "percent_on_the_guest": 2}, "lowest_empty_orbital": {"eV": 1.49, "percent_on_the_guest": 0}}}}, "DD-RSH-CAM": {"moments_and_shares": "Hirshfeld's and Voronoi's, in our DFT code", "nearest_atoms_of_the_replaced_atom_Å": {"Mo": [2.7, 2.71, 2.71]}, "by_charge": {"+1": {"no_atom_moved_in_this_functional": true, "nearest_atoms_Å": {"Mo": [2.45, 2.45, 2.46]}, "guest_off_its_site_Å": 0.35, "largest_move_of_a_host_atom_Å": 0.08, "the_cell's_moment_μB": 0, "highest_filled_orbital": {"eV": -0.18, "percent_on_the_guest": 0}, "lowest_empty_orbital": {"eV": 1.15, "percent_on_the_guest": 1}}, "0": {"nearest_atoms_Å": {"Mo": [2.43, 2.45, 2.45]}, "guest_off_its_site_Å": 0.26, "largest_move_of_a_host_atom_Å": 0.26, "the_cell's_moment_μB": 1, "moment_on_the_guest_μB": 0.02, "highest_filled_orbital": {"eV": 0.21, "percent_on_the_guest": 2}, "lowest_empty_orbital": {"eV": 1.3, "percent_on_the_guest": 1}}}}}, "structure": {"host": {"relaxed_in": "r²SCAN+rVV10", "relaxed_by": "our DFT code", "cell": {"a": 3.542, "c": 14.181}, "sites": [["Mo", "2c", "1/3", "2/3", 0.25], ["Te", "4f", "1/3", "2/3", 0.6235]], "starting_structure": "a measured one from the Crystallography Open Database"}, "defect_in_r²SCAN+rVV10": {"supercell_vectors_Å": [[10.627, 0.0, 0.0], [5.313, 9.203, 0.0], [0.0, 0.0, 14.181]], "the_16_nearest_atoms_from_the_guest_by_charge_Å": {"+1": [["Mo", -1.73, -1.0, 1.44], ["Mo", 1.74, -0.99, 1.44], ["Mo", 0.01, 2.0, 1.44], ["Te", 0.0, 0.0, 3.31], ["Te", 1.77, -3.03, -0.37], ["Te", -1.76, -3.04, -0.37], ["Te", -3.52, 0.0, -0.36], ["Te", -1.75, 3.05, -0.37], ["Te", 1.76, 3.05, -0.36], ["Te", 3.52, 0.0, -0.36], ["Mo", 0.01, -4.06, 1.43], ["Mo", -3.51, 2.05, 1.43], ["Mo", 3.53, 2.04, 1.44], ["Te", -1.75, -1.01, -3.86], ["Te", 1.78, -1.01, -3.86], ["Te", 0.01, 2.04, -3.86]], "0": [["Mo", 0.02, 1.9, 1.55], ["Mo", -1.68, -0.92, 1.54], ["Mo", 1.68, -0.93, 1.54], ["Te", -1.73, -2.96, -0.28], ["Te", 1.75, -2.95, -0.29], ["Te", 0.0, 0.02, 3.47], ["Te", -3.49, 0.1, -0.25], ["Te", 3.5, 0.09, -0.24], ["Te", -1.7, 3.14, -0.22], ["Te", 1.72, 3.14, -0.22], ["Te", -1.75, -0.93, -3.76], ["Te", 1.78, -0.93, -3.76], ["Mo", 0.02, -3.99, 1.53], ["Te", 0.02, 2.13, -3.76], ["Mo", -3.52, 2.14, 1.53], ["Mo", 3.55, 2.14, 1.53]]}}}, "notes": {"on all the methods": ["Charges from +1 to −1 were calculated, in a supercell of 54 atoms whose images lie 10.6 Å apart. There, at one mean-value k-point, away from Γ, VASP relaxed 39 defect structures with PBEsol, and then, with r²SCAN+rVV10, the best at each charge that the defect held. A relaxation stops, often at its first step in the second functional, once it is predicted to gain under 4 meV more in the first or 8 meV in the second (16 after its first step), and that gain is counted. One that runs out of steps may have up to 50 meV left. The size correction (after Kumagai and Oba) uses a static permittivity of 9 to 20 by axis. That correction takes the crystal as uniform, and served for the search's comparisons of sites, structures and spins in PBEsol and r²SCAN+rVV10, and for relaxation energies. For the formation energies and levels it was then replaced, in each functional and supercell, by a like correction for a Gaussian charge in a stack of dielectric slabs, one for each layer, with 0.5 Å of vacuum between them and the same overall permittivities. That includes a dipole across the nearest gap between layers, whose size was matched to the far atoms' potentials. None of the tests against measurements used the slabs. Of the structures in PBEsol, 28 began from random distortions, at charges of +1, 0 and −1. Where PBEsol left other forms near the best there, the lowest few were relaxed in r²SCAN+rVV10 too. That stage found no clearly lower state that is counted.", "Each layer's mean position in its plane was held, since in a supercell one defect can make whole layers slide, as it couldn't in a large crystal. At a charge of −1 the extra electrons spread widely from each of the search's usual starting structures that settled in PBEsol, whose conduction band lies too low. So four distorted starting structures were relaxed again at a k-point where that band lies 0.13 eV higher. The lowest structure that kept those electrons localised gave no such state back at the usual k-point, with its atoms held. A DX centre isn't ruled out.", "Only the nearest neighbours are listed, so longer bonds may be left out.", "Every value leaves out spin–orbit coupling, which in r²SCAN+rVV10 hardly changes the host's gap.", "The host was relaxed with its symmetry kept. On a coarser k-mesh that both codes took, VASP's gap with the supercell's PAW files differs from our DFT code's in HSE06 by −0.004 eV (−0.3%), and in DD-RSH-CAM by +0.008 eV (+0.7%).", "DD-RSH-CAM's share of exact exchange comes from the electronic permittivity in r²SCAN, and wasn't made self-consistent. Fitted to the screening in the random-phase approximation on r²SCAN's bands, its inverse range is 1.32 Å⁻¹.", "The search can still miss a lower structure. In 91 settled defects of a random sample, twelve further random starting structures at each charge that they held lowered the least energy at some Fermi level by over 0.1 eV in 11, in r²SCAN's first supercell. The median of those falls was 0.4 eV (17% of the gap), and the largest 1.9 eV. Counting unstable charges too, 27 of 424 states fell by over 0.1 eV. This record's values include no such further random structures.", "To scale any error here, 0.1 eV is 8.4% of this crystal's gap in HSE06. The tests and other runs of ours that the methods' notes cite mostly used earlier builds of the programs."], "on r²SCAN+rVV10": ["Aligned by the mean electrostatic potential, HSE06's valence-band top lies 0.25 eV below r²SCAN+rVV10's, and its conduction-band bottom 0.08 eV above r²SCAN+rVV10's, whose gap is 0.86 eV with the supercell's settings. Unless it is said below, a deep level stays put while those edges move, so its depth changes by that edge's shift.", "With r²SCAN+rVV10, VASP also relaxed the states that are stable or nearly so in a larger supercell, of 114 atoms whose images lie 15.4 Å apart, and corrected them likewise. That changed their energies by −0.02 eV at +1, +0.02 eV at 0, +0.03 eV at 0 with the electron trapped and −0.10 eV at −1. In that cell they and the perfect crystal were last relaxed with four k-points in place of one, which by itself changed their energies by up to 0.01 eV, except that a state with a trapped or a widely spread carrier kept one, and takes that change from a state without it. The results include those changes, while the structures are the first cell's. Any other charge takes the change of the nearest one that was repeated without a trapped carrier. Counting from the valence-band top, the first cell alone gave (+1/0) at 1.09 eV.", "At a charge of 0 the electron has a wide orbital made of the band's own states, so that electron's energy is counted from the conduction-band bottom, and moves with it from r²SCAN to HSE06.", "At a charge of +1, it has 3 Mo at 2.46 Å, where Te had 3 Mo at 2.72 Å, and lies 0.4 Å off the site. At a charge of 0, with one unpaired electron and 44% of the atoms' spin on one Mo, it has 3 Mo at 2.46 Å, where Te had 3 Mo at 2.72 Å, and lies 0.3 Å off the site.", "With the Fermi level at the valence-band top, the formation energy is 2.75 eV at a charge of −1. By these runs that charge is never stable, and in a larger cell the defect may not keep it.", "Cl₂ is taken as no richer than at 1000 K and 1 bar, and all else is at 0 K.", "The chemical potentials rest on energies at 0 K in r²SCAN+rVV10, by our DFT code, of the elements, the host and any competing phases, each relaxed within its symmetry and searched for lower magnetic states in small cells. Those phases were picked from lists of known and predicted crystals by earlier calculations and learned potentials' estimates, so one may have been missed. Unmeasured cells that seem to be only the host with a little of the guest weren't counted.", "The formation energy depends only on the difference between the two chemical potentials, and other pairs may give the same."], "on HSE06": ["Our DFT code then relaxed the perfect cell and four of the defect's structures in HSE06, on the same lattice but without dispersion forces. The perfect cell's atoms moved by up to 0.02 Å, which gained 0.14 eV, and the defect's structures were given the same moves beforehand. The valence-band top and the gap of 1.21 eV are HSE06's by our DFT code for the crystal's own cell, whose atoms were relaxed likewise, but on a k-mesh and with its symmetry kept. That widened the gap by 0.02 eV.", "A carrier is widely spread in the hybrid. Such an electron's level is less sure. The levels beside a charge of −1 aren't settled.", "A charge of −1 isn't counted, since its last carriers are probably the band's own, which only so small a cell holds near the defect.", "At each structure's end our DFT code searched for a lower electronic state, with the net spin free. The atoms were held in that search, so it can miss a state that is lower only once they have moved. At a charge of −1 that search didn't finish.", "With r²SCAN+rVV10, VASP also relaxed the states that are stable or nearly so in a larger supercell, of 114 atoms whose images lie 15.4 Å apart, and corrected them likewise. That changed their energies by −0.02 eV at +1, +0.02 eV at 0 and −0.10 eV at −1. In that cell they and the perfect crystal were last relaxed with four k-points in place of one, which by itself changed their energies by up to 0.01 eV, except that a state with a trapped or a widely spread carrier kept one, and takes that change from a state without it. HSE06 wasn't run in that cell, and its energies at those charges are given the same changes. Any other charge takes the change of the nearest one that was repeated without a trapped carrier. Where its own electron is spread and not trapped, that state takes the change of the one without it.", "As the Fermi level rises through the gap, the defect's charge seems to go from +1 to 0, then −1. (+1/0) lies 0.83 eV above the valence-band top and 0.37 eV below the conduction-band bottom. (0/−1) isn't settled, and came out 1.16 eV above the valence-band top and 0.05 eV below the conduction-band bottom.", "Counting from the valence-band top, the study from r²SCAN+rVV10's energies, in HSE06's gap of 1.19 eV on r²SCAN's structure, has (+1/0) at 1.13 eV.", "At a charge of +1, it has 3 Mo at 2.45 Å, where Te had 3 Mo at 2.71 Å, and lies 0.4 Å off the site. At a charge of 0, with one unpaired electron and 69% of the atoms' spin on three Mo, it has 3 Mo at 2.45 Å, where Te had 3 Mo at 2.71 Å, and lies 0.3 Å off the site. At a charge of −1, it has 3 Mo at 2.42 to 2.46 Å, where Te had 3 Mo at 2.71 Å.", "The defect's own relaxation in HSE06 gained 0.00 eV at +1, 0.01 eV at 0 and 0.04 eV at −1. At a charge of −1 a carrier has a wide orbital, which in so small a cell gains up to 0.09 eV too much by exchange with itself, so it may be bound that much less.", "The following capture's numbers are only for information, and aren't settled, since a carrier has a wide orbital, which so small a cell confines. At a charge of 0 the defect can capture a hole from the valence-band top, which frees 0.83 eV. The atoms then move, by 3.6 amu^½ Å in mass-weighted distance, and give 0.28 eV to phonons, so the emission peaks at 0.56 eV. By the forces that set off that motion, the phonons' mean energy is 18 meV, and so the Huang–Rhys factor is 15. That makes the band 0.17 eV wide at half its height in the cold, and 0.29 eV at 300 K. The two states' parabolas cross 0.28 eV up, which is the classical barrier to capture without light. Any error in HSE06's gap passes into these energies."], "on DD-RSH-CAM": ["Our DFT code then relaxed the perfect cell and four of the defect's structures in DD-RSH-CAM, on the same lattice but without dispersion forces. The perfect cell's atoms moved by up to 0.02 Å, which gained 0.09 eV, and the defect's structures were given the same moves beforehand. The valence-band top and the gap of 1.14 eV are DD-RSH-CAM's by our DFT code for the crystal's own cell, whose atoms were relaxed likewise, but on a k-mesh and with its symmetry kept. That widened the gap by 0.01 eV. DD-RSH-CAM's share of exact exchange falls from 100% at short range to 6% at long range, which is the inverse of the crystal's electronic permittivity, and is half way between at 0.4 Å. Where a band edge is made of d levels whose shell isn't full, DD-RSH-CAM's gap can be far too wide: by 1 to 3 eV in the monoxides from MnO to NiO (Liu et al., 2020, J. Phys.: Condens. Matter 32, 015502). In our tests it is 0.7 eV too wide in TiO₂, whose shell is empty, and in LiCoO₂, whose cobalt has no moment, it is 6.5 eV where HSE06 gives 4.2.", "A carrier that is widely spread in r²SCAN isn't shown to be localised in the hybrid. Such an electron's level is less sure.", "At each structure's end our DFT code searched for a lower electronic state, with the net spin free. The atoms were held in that search, so it can miss a state that is lower only once they have moved. At a charge of −1 it found a state 0.16 eV lower, with a net moment of 0.0 μB, which isn't counted, since the host's atoms take moments in it.", "With r²SCAN+rVV10, VASP also relaxed the states that are stable or nearly so in a larger supercell, of 114 atoms whose images lie 15.4 Å apart, and corrected them likewise. That changed their energies by −0.02 eV at +1, +0.02 eV at 0 and −0.10 eV at −1. In that cell they and the perfect crystal were last relaxed with four k-points in place of one, which by itself changed their energies by up to 0.01 eV, except that a state with a trapped or a widely spread carrier kept one, and takes that change from a state without it. DD-RSH-CAM wasn't run in that cell, and its energies at those charges are given the same changes. Any other charge takes the change of the nearest one that was repeated without a trapped carrier. Where its own electron is spread and not trapped, that state takes the change of the one without it.", "As the Fermi level rises through the gap, the defect's charge goes from +1 to 0. (+1/0) lies 0.75 eV above the valence-band top and 0.39 eV below the conduction-band bottom. No negative state was found to be stable in the gap (though the crossing (0/−1) lies only 0.05 eV inside the conduction band).", "Counting from the valence-band top, the study from r²SCAN+rVV10's energies, in HSE06's gap of 1.2 eV, has (+1/0) at 1.13 eV. That puts (+1/0) 0.06 eV below HSE06's conduction-band bottom.", "At a charge of +1, it has 3 Mo at 2.45 Å, where Te had 3 Mo at 2.71 Å, and lies 0.4 Å off the site. At a charge of 0, with one unpaired electron and 74% of the atoms' spin on four Mo, it has 3 Mo at 2.44 Å, where Te had 3 Mo at 2.71 Å, and lies 0.3 Å off the site.", "The defect's own relaxation in DD-RSH-CAM gained 0.00 eV at +1, 0.01 eV at 0 and 0.03 eV at −1.", "The following capture's numbers are only for information, and aren't settled, since a carrier has a wide orbital, which so small a cell confines. At a charge of 0 the defect can capture a hole from the valence-band top, which frees 0.75 eV. The atoms then move, by 3.5 amu^½ Å in mass-weighted distance, and give 0.26 eV to phonons, so the emission peaks at 0.50 eV. By the forces that set off that motion, the phonons' mean energy is 18 meV, and so the Huang–Rhys factor is 14. That makes the band 0.16 eV wide at half its height in the cold, and 0.28 eV at 300 K. The two states' parabolas cross 0.24 eV up, which is the classical barrier to capture without light. Any error in DD-RSH-CAM's gap passes into these energies."]}, "run_times": ["HSE06 single point, with a search for lower states, in our DFT code, 2 runs (54 atoms): 182 to 870 s each on 8 vCPUs (AMD EPYC).", "HSE06 relaxation, with a search for lower states, in our DFT code, 5 runs (54 atoms): 1,065 to 5,444 s each on 8 vCPUs (AMD EPYC, Intel Xeon).", "HSE06 band edges of the host in our DFT code, 2 runs (6 atoms): 13 to 50 s each on 16 vCPUs (Intel Xeon).", "HSE06 relaxation of the host's own cell in our DFT code (6 atoms): 12 s on 8 vCPUs (AMD EPYC).", "DD-RSH-CAM single point, with a search for lower states, in our DFT code, 2 runs (54 atoms): 248 to 1,402 s each on 8 vCPUs (AMD EPYC).", "DD-RSH-CAM relaxation, with a search for lower states, in our DFT code, 5 runs (54 atoms): 1,273 to 14,846 s each on 8 vCPUs (AMD EPYC, Intel Xeon).", "DD-RSH-CAM band edges of the host in our DFT code, 2 runs (6 atoms): 21 to 59 s each on 16 vCPUs (Intel Xeon).", "DD-RSH-CAM relaxation of the host's own cell in our DFT code (6 atoms): 12 s on 8 vCPUs (AMD EPYC).", "HSE06 single point of a reference in our DFT code, 2 runs (2 to 3 atoms): 5 to 32 s each on 8 vCPUs (AMD EPYC).", "r²SCAN+rVV10 single point, with a search for lower states, in our DFT code, 3 runs (54 atoms): 166 to 200 s each on 8 vCPUs (AMD EPYC).", "r²SCAN+rVV10 single point of a reference in our DFT code, 2 runs (2 to 3 atoms): 4 to 18 s each on 8 vCPUs (AMD EPYC, Intel Xeon)."]}